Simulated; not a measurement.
{"title": "Diffusion of O through ordered TiTaN₂, as an interstitial", "series": ["Light impurities in ordered TiTaN₂, between the sites", "O in conducting nitrides, between the sites"], "method": "Plane-wave PAW DFT in VASP 6.6.1, in a neutral periodic cell of the ideal crystal, of fixed size, with no spin–orbit coupling. The supercells have no spin, though PBEsol tested the guest's main structures for a moment. The learned potentials PET-OMat-S 1.0 and PET-MAD-S 1.6 proposed structures and shaped the optimiser's steps, and give none of the values. r²SCAN relaxed them with quicker settings: a coarse 2×2×2 k-mesh, a smearing of 0.2 eV, a cutoff of 400 eV, and softer PAW datasets, some with fewer semicore shells. Those also gave the guest's force constants, by central differences with the host held still. Its final energies are single points at 500 eV, with the recommended or harder datasets, on a 5×5×5 mesh in the coarse mesh's density (Harris's energy), extrapolated from a smearing of 0.1 eV to none. For those each structure was given any symmetry that it had within 0.1 Å, and stretched to those datasets' lattice, which was relaxed at 800 eV. r²SCAN+rVV10, PBEsol and RPBE gave single points at those structures on the coarse mesh, stretched to each one's own lattice (for r²SCAN+rVV10 only to first order, by the pressure), and take r²SCAN's correction for the mesh and its force constants. Each relaxed its own gases and elements.", "search": "Between them the potentials found 42 forms and tried 275 paths. r²SCAN's runs on those that could matter numbered 58 for single points, 2 for relaxations and 7 for searches for saddles. Each new saddle that converged was followed down to its ends. Twenty random cases were searched again, harder and from another seed but with the same potentials. They gave no path that was over 0.02 eV (1%) lower. The guest may push out a host atom that stays near, but the crystal has no other defect. In a real film, grain boundaries are often much faster than the lattice.", "definitions": "A migration barrier is the highest saddle of the lowest path found on which the guest can travel without end in those directions, over its lowest form. Directions are on the conventional cell's three axes. The diffusivity is a lone interstitial's, from harmonic transition-state theory for each hop found, summed over the crystal's network of them. It counts only the guest's own vibrations, and leaves out the host's, tunnelling, recrossing, expansion, melting and changes of phase. The theory fails where a barrier is under a few kT, and an error of 0.1 eV is 0.75 decades at 400 °C. The activation energy and D₀ are those of the tangent to ln D against 1/kT. The permeability is the interstitials' steady flux times a film's thickness, with 1 bar of each named gas on one side and no guest on the other. It assumes a dilute solution, surfaces in equilibrium with the gases, and that no compound of the guest forms, so under a reactive gas it's only a coefficient, to be scaled down to the guest's real activity. A relaxation volume is the defect's swelling of the crystal at a fixed shape: the rise in the cell's pressure times its volume, over the bulk modulus for an even scaling of the perfect crystal. A free crystal's can differ much where the crystal is anisotropic or its atoms shift under pressure, and a small one even in sign. The strain energy is roughly what the even swelling would release, and hasn't been taken off.", "known_errors": "The main method was set against measurements of B, C, N or O in compounds: 1 of its activation energies was off by 8% (0.17 eV too high). That had too few cases for a verdict. Any other quantity here is unchecked. In tests, a still finer mesh moved barriers by up to 0.04 eV (3%) in eight cases, harder datasets at 600 eV by up to 0.01 eV (1%) in six, and a self-consistent density by as much in five. The fine mesh's own correction can be 0.2 eV (about 10%), so the path that the coarse one chose may not be quite the lowest. The cell's size wasn't tested. Relaxation volumes come from the coarse mesh, and were up to 12% off for five interstitials, and probably about 20% for copper's vacancy, though one doubtful test gave 50%. A hop that seemed to lie well under the highest had only one single point, which can miss its top.", "doubts": ["Some of these results are doubtful; see the notes after them."], "host": {"name": "ordered TiTaN₂", "structure": "rock salt with its two metals in the γ-LiFeO₂ order, as a model of the random alloy", "space_group": "I4_1/amd (141)", "r²SCAN lattice constants, Å": [4.325, 4.325, 8.662], "r²SCAN bulk modulus, under a uniform stretch with no relaxation, GPa": 323, "supercell": "128 sites, about 12 Å or more from their images", "formation energy, eV per atom": {"r²SCAN": -1.48, "r²SCAN+rVV10": -1.56, "PBEsol": -1.53, "RPBE": -1.12}, "r²SCAN mean Bader charges, e": {"Ti": 1.72, "Ta": 2.0, "N": -1.86}}, "traps": "In r²SCAN, the N vacancy binds this guest by 3.95 eV. In r²SCAN, the Ta vacancy binds this guest by 0.80 eV. That vacancy isn't a plain one: when alone a host atom takes another element's site, and with the guest a host atom takes another element's site. In r²SCAN, the Ti vacancy binds this guest by 0.78 eV. With vacancies in equilibrium, r²SCAN has at most about 10^-17 of the guests as interstitials at 400 °C. So a measured diffusivity would be that much lower, unless the guest moves faster with vacancies, which wasn't calculated. Such traps lower the effective diffusivity, but not the steady permeation by interstitials.", "values": {"migration barrier in all three dimensions, eV": {"static": {"r²SCAN": 1.05, "r²SCAN+rVV10": 1.09, "PBEsol": 1.58, "RPBE": 1.2}, "with zero-point energies": {"r²SCAN": 1.02, "r²SCAN+rVV10": 1.07, "PBEsol": 1.56, "RPBE": 1.17}}, "agreement": "r²SCAN, r²SCAN+rVV10, PBEsol and RPBE put the lowest static barrier from 1.05 to 1.58 eV, a spread of 50% of r²SCAN's value. Only r²SCAN is at its own minimum and saddle, which may explain part of that.", "diffusivity in the fastest direction": {"direction, in r²SCAN at 400 °C": "along [0 0 1]", "log₁₀ D, with D in m²/s": {"100 °C": {"r²SCAN": -20.4, "r²SCAN+rVV10": -21.1, "PBEsol": -27.5, "RPBE": -22.4}, "400 °C": {"r²SCAN": -14.2, "r²SCAN+rVV10": -14.6, "PBEsol": -18.0, "RPBE": -15.3}, "800 °C": {"r²SCAN": -11.3, "r²SCAN+rVV10": -11.6, "PBEsol": -13.7, "RPBE": -12.0}}, "activation energy at 400 °C, eV": {"r²SCAN": 1.03, "r²SCAN+rVV10": 1.08, "PBEsol": 1.57, "RPBE": 1.18}, "log₁₀ D₀ at 400 °C, with D₀ in m²/s": {"r²SCAN": -6.5, "r²SCAN+rVV10": -6.5, "PBEsol": -6.3, "RPBE": -6.5}}, "diffusivity in the slowest direction": {"direction, in r²SCAN at 400 °C": "within the (0 0 1) plane", "log₁₀ D, with D in m²/s": {"100 °C": {"r²SCAN": -21.0, "r²SCAN+rVV10": -21.7, "PBEsol": -28.1, "RPBE": -23.0}, "400 °C": {"r²SCAN": -14.8, "r²SCAN+rVV10": -15.2, "PBEsol": -18.6, "RPBE": -15.9}, "800 °C": {"r²SCAN": -11.9, "r²SCAN+rVV10": -12.2, "PBEsol": -14.3, "RPBE": -12.6}}, "activation energy at 400 °C, eV": {"r²SCAN": 1.03, "r²SCAN+rVV10": 1.08, "PBEsol": 1.57, "RPBE": 1.18}, "log₁₀ D₀ at 400 °C, with D₀ in m²/s": {"r²SCAN": -7.1, "r²SCAN+rVV10": -7.1, "PBEsol": -6.9, "RPBE": -7.1}}, "log₁₀ of the permeability in the fastest direction, in atoms m⁻¹ s⁻¹": {"under O₂": {"100 °C": {"r²SCAN": -6.9, "r²SCAN+rVV10": -7.2, "PBEsol": -22.9, "RPBE": -18.1}, "400 °C": {"r²SCAN": 3.9, "r²SCAN+rVV10": 3.8, "PBEsol": -4.9, "RPBE": -2.3}, "800 °C": {"r²SCAN": 9.0, "r²SCAN+rVV10": 8.9, "PBEsol": 3.5, "RPBE": 5.1}}, "under H₂O and H₂": {"100 °C": {"r²SCAN": -35.2, "r²SCAN+rVV10": -35.4, "PBEsol": -53.3, "RPBE": -44.8}, "400 °C": {"r²SCAN": -10.6, "r²SCAN+rVV10": -10.7, "PBEsol": -20.5, "RPBE": -15.9}, "800 °C": {"r²SCAN": 0.9, "r²SCAN+rVV10": 0.8, "PBEsol": -5.3, "RPBE": -2.4}}}}, "the lowest form, in r²SCAN": {"form": "The guest lies 1.71 Å from the nearest site, which is one of N.", "guest's nearest atoms' distances, Å": {"Ti": [1.92, 1.92], "Ta": [2.0, 2.0], "N": [2.18, 2.18, 2.29, 2.29]}, "guest's Bader charge, e": -1.2, "guest's Bader volume, Å³": 7.5, "quanta of the guest's vibrations, meV": [80, 84, 86], "relaxation volume, Å³": 12.4, "strain energy of the fixed cell, eV": 0.12, "atoms around the guest (x y z from it, Å)": "Ti -0.82 -1.25 -1.21; Ti -0.82 1.25 1.21; Ta 1.32 1.07 -1.05; Ta 1.32 -1.07 1.05; N -0.98 1.41 -1.34; N -0.98 -1.41 1.34; N 1.53 -1.20 -1.22; N 1.53 1.20 1.22; N -2.91 -1.07 -1.06; N -2.91 1.07 1.06; Ta -3.04 1.10 -1.16; Ta -3.04 -1.10 1.16"}, "the highest saddle for travel in all three dimensions, in r²SCAN": {"on a hop in which": "an atom of N moves 0.96 Å", "form": "The guest lies 1.02 Å from the nearest site, which is one of N. Site with no atom of its own within 0.7 Å: N (1.0 Å from the guest). An atom of N (2.1 Å from the guest) lies off the sites, or shares one.", "guest's nearest atoms' distances, Å": {"Ti": [1.86, 2.11], "Ta": [1.94, 2.1], "N": [2.14, 2.3]}, "guest's Bader charge, e": -1.25, "guest's Bader volume, Å³": 8.1, "quanta of the guest's vibrations, meV": [51, 78, 98], "relaxation volume, Å³": 15.0, "strain energy of the fixed cell, eV": 0.17, "atoms around the guest (x y z from it, Å)": "Ti 0.90 1.62 -0.03; Ta -1.73 -0.87 -0.01; Ta 0.73 -0.84 -1.78; Ti 0.66 -0.74 1.86; N 1.39 -1.61 0.21; N -1.75 1.49 0.04; N 0.64 1.38 -2.15; N 0.63 1.44 2.15; N -1.44 -0.72 -2.17; N -1.53 -0.73 2.19; Ti -1.60 1.38 -2.12; Ta -1.52 1.40 2.20; Ta 3.05 -0.65 0.03; Ti 0.41 -3.15 0.04; N 2.98 1.50 -0.02; N -1.64 -3.04 -0.01"}, "path": {"about": "These hops can be repeated without end, with any steps between forms that differ by under 0.35 Å, which are taken to have no barrier and aren't listed. Energies here are r²SCAN's with the quicker settings, which can be 0.1 eV or more off, over form A, which is the lowest. A form with no energy wasn't fully relaxed in DFT, and its shape may be a learned potential's.", "forms": {"A": {"energy, eV": 0.0, "form": "The guest lies 1.71 Å from the nearest site, which is one of N.", "guest's nearest atoms' distances, Å": {"Ti": [1.92, 1.92], "Ta": [2.0, 2.0], "N": [2.18, 2.18, 2.29, 2.29]}}, "B": {"energy, eV": null, "form": "The guest is on a site of N, 0.6 Å from its centre. An atom of N (2.3 Å from the guest) lies off the sites, or shares one.", "guest's nearest atoms' distances, Å": {"Ti": [1.99, 2.0], "Ta": [2.09, 2.58], "N": [2.26, 2.57]}}, "C": {"energy, eV": null, "form": "The guest lies 1.09 Å from the nearest site, which is one of N. Site with no atom of its own within 0.7 Å: N (1.1 Å from the guest). An atom of N (2.1 Å from the guest) lies off the sites, or shares one.", "guest's nearest atoms' distances, Å": {"Ti": [1.86, 2.1], "Ta": [1.95, 2.14], "N": [2.11, 2.28]}}, "D": {"energy, eV": 0.17, "form": "The guest is on a site of N, 0.68 Å from its centre. An atom of N (2.2 Å from the guest) lies off the sites, or shares one.", "guest's nearest atoms' distances, Å": {"Ti": [1.96], "Ta": [2.04, 2.07], "N": [2.21]}}}, "hops": [{"from": "A", "to": "B", "in which": "an atom of N moves 1.21 Å and the guest moves 1.12 Å", "top, eV": 0.64}, {"from": "B", "to": "C", "in which": "an atom of N moves 0.97 Å", "top, eV": 1.08}, {"from": "C", "to": "D", "in which": "an atom of N moves 0.96 Å", "top, eV": 1.12}, {"from": "D", "to": "A", "in which": "the guest moves 1.38 Å and an atom of N moves 1.3 Å", "top, eV": 0.78}]}, "notes_on_the_results": {"doubts": ["In r²SCAN, vacancies of all its elements, in the crystal's own proportions, cost only -0.56 eV each. So the real crystal is probably full of them, and the ideal one may describe it poorly.", "At a limiting saddle it's mostly the host's atoms that move, so its prefactor assumes a quantum of 20 meV for them."]}, "run_times": ["a perfect crystal, relaxed in r²SCAN in VASP, 4 runs (1 to 8 atoms): 60 to 2,772 s each on 32 vCPUs (AMD EPYC, Intel Xeon).", "a perfect crystal, relaxed in PBEsol in VASP, 3 runs (1 to 8 atoms): 65 to 1,221 s each on 32 vCPUs (AMD EPYC, Intel Xeon).", "a perfect crystal, relaxed in RPBE in VASP, 3 runs (1 to 8 atoms): 53 to 1,261 s each on 32 vCPUs (AMD EPYC).", "a perfect crystal, relaxed in r²SCAN+rVV10 in VASP, 3 runs (1 to 8 atoms): 73 to 1,289 s each on 32 vCPUs (AMD EPYC).", "a reference gas, relaxed in r²SCAN in VASP, with its vibrations, 4 runs (2 to 3 atoms): 197 to 478 s each on 16 vCPUs (AMD EPYC).", "a reference gas, relaxed in PBEsol in VASP, with its vibrations, 4 runs (2 to 3 atoms): 131 to 297 s each on 16 vCPUs (AMD EPYC, Intel Xeon).", "a reference gas, relaxed in RPBE in VASP, with its vibrations, 4 runs (2 to 3 atoms): 90 to 297 s each on 16 vCPUs (AMD EPYC, Intel Xeon).", "a reference gas, relaxed in r²SCAN+rVV10 in VASP, with its vibrations, 4 runs (2 to 3 atoms): 550 to 1,448 s each on 16 vCPUs (AMD EPYC).", "single points in r²SCAN and r²SCAN+rVV10 in VASP, with Bader charges by critic2, and r²SCAN's levels on the fine mesh, 5 runs (128 to 129 atoms): 5,234 to 17,373 s each on 32 vCPUs (AMD EPYC, Intel Xeon).", "a PBEsol single point in VASP, on the coarse mesh, 5 runs (128 to 129 atoms): 917 to 1,604 s each on 16 vCPUs (AMD EPYC, Intel Xeon).", "a RPBE single point in VASP, on the coarse mesh, 5 runs (128 to 129 atoms): 1,140 to 2,888 s each on 16 vCPUs (AMD EPYC, Intel Xeon).", "a search for forms and paths with the learned potential PET-OMat-S 1.0, which only proposes structures (129 atoms): 1,641 s on 8 vCPUs (Intel Xeon).", "a search for forms and paths with the learned potential PET-MAD-S 1.6, which only proposes structures (129 atoms): 7,635 s on 8 vCPUs (Intel Xeon).", "the choice of the next runs, with any further paths from the learned potential PET-OMat-S 1.0, 6 runs: 2 to 5 s each on 4 vCPUs (AMD EPYC).", "a r²SCAN single point in VASP, to screen a proposed structure, 58 runs (129 atoms): 640 to 2,161 s each on 16 vCPUs (AMD EPYC, Intel Xeon).", "a r²SCAN relaxation in VASP, with the guest's force constants, 2 runs (129 atoms): 4,943 to 5,212 s each on 32 vCPUs (AMD EPYC).", "a r²SCAN search for a saddle in VASP, with the guest's force constants and a descent to its ends, 6 runs (129 atoms): 2,989 to 16,467 s each on 32 vCPUs (AMD EPYC, Intel Xeon).", "a r²SCAN search for a saddle in VASP, from an elastic band, with the guest's force constants and a descent to its ends (129 atoms): 13,069 s on 32 vCPUs (AMD EPYC).", "PBEsol single points in VASP, with and without spin, 2 runs (129 atoms): 2,063 to 2,511 s each on 16 vCPUs (AMD EPYC, Intel Xeon)."]}